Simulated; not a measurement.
{"material": "amorphous Si₉₀H₁₀ at 2.313 g/cm³", "family": "covalent amorphous films", "design": {"base": "Si", "second": "H", "second_percent": 10, "third": null, "third_percent": 0, "fourth": null, "fourth_percent": 0, "packing": 101}, "nominal_atomic_percent": {"H": 10.0, "Si": 90.0}, "method": "One cell of this glass, which learned potentials quenched from the melt and DFT then relaxed. One cell's values scatter about the glass's. Springs hindered gas molecules from forming while it was hot, and where there is Si they also hinder any O from bonding to C or H. The density is an input. So fast a quench leaves far more dangling bonds than a real film has, and the composition may really crystallise or unmix. VASP then calculated the cells in r²SCAN+rVV10 at one k-point, without spin. A cell counts as relaxed if no force is over 0.15 eV/Å. A learned potential proposes how the ions follow a strain or a field, and directions in which it slides are pinned. That can leave one cell's modulus a fifth too high. The moduli are Voigt's averages, an upper bound. Neighbours are counted within 0.4 Å of the sum of their covalent radii but not across four-membered rings, and their means are over the atoms other than hydrogen. The mean bond length averages each kind of bond's median, and leaves out bonds to hydrogen. The formation energy is from the elements' crystals and molecules, whose runs had their own cutoff and k-meshes, with no correction. The electrons' responses are plain r²SCAN's. The spectrum is of independent electrons on a finer mesh, with the empty bands raised by HSE06's shift. The index is at 633 nm, from ε∞ in a finite field, with that spectrum's dispersion. A defect's absorption can pull a cell's index below √ε∞.", "check_against_measurements": {"summary": "Against measurements on deposited films, at their measured densities, this method's mean error, and its root-mean-square error in a change, were: Young's modulus 15% high and 31% (9 cases, and 4 with no value); index 31% high and 76% (10 cases, and 7 with no value); dielectric constant κ 4% low and 23% (13 cases, and 1 with no value). Over amorphous materials of all sorts, they were 1% high and 2% for 50 bond lengths, and 1% high and 13% for 53 coordination numbers. The index did no better than predicting no change. No formation energy or thermal conductivity was compared.", "properties": {"Young's modulus": {"bar": "missed, with an error in a change of 31%, against a bar of 22% and 143% for predicting no change", "least_change_taken_as_resolved": "37%"}, "dielectric constant κ": {"bar": "missed, with an error in a change of 23%, against a bar of 15% and 40% for predicting no change", "least_change_taken_as_resolved": "27%"}, "mean bond length": {"bar": "missed, with an error in a change of 2.7% among films, against a bar of 2% and 22% for predicting no change", "least_change_taken_as_resolved": "4%"}, "mean coordination number": {"bar": "missed, with an error in a change of 13% (15% among films), against a bar of 10% and 69% for predicting no change", "least_change_taken_as_resolved": "17%"}}, "failed": {"refractive index": "an error in a change of 76%, against a bar of 3.5% and 18% for predicting no change"}}, "atoms_in_the_cell": {"H": 10, "Si": 95}, "density_g_per_cm3": 2.313, "youngs_modulus_gpa": 99.391, "mean_coordination": 4.021, "mean_bond_length_angstrom": 2.348, "formation_energy_ev_per_atom": 0.255, "pressure_gpa": 1.806, "bulk_modulus_gpa": 69.154, "shear_modulus_gpa": 39.427, "failures": [], "structure_from_the_learned_potential": {"cubic_cell_side_angstrom": 12.435, "positions_angstrom": {"H": [[11.12, 1.212, 8.136], [9.442, 10.585, 9.641], [10.328, 1.613, 11.796], [11.452, 12.387, 10.009], [6.551, 3.07, 8.836], [8.642, 10.007, 11.503], [9.453, 12.248, 11.396], [8.972, 1.262, 9.61], [7.828, 4.335, 9.985], [7.794, 2.59, 11.597]], "Si": [[5.707, 11.828, 11.039], [6.909, 9.779, 8.386], [12.227, 2.566, 5.633], [1.815, 6.12, 8.772], [1.388, 7.064, 5.379], [9.091, 3.103, 2.01], [5.831, 8.478, 4.529], [3.24, 7.911, 9.405], [11.52, 9.919, 3.557], [8.826, 5.116, 9.205], [3.238, 4.127, 11.754], [8.143, 8.361, 4.427], [0.174, 0.98, 1.417], [1.628, 2.271, 8.765], [2.224, 7.393, 3.26], [4.476, 11.021, 1.643], [0.936, 6.762, 12.261], [1.573, 9.605, 2.501], [6.397, 4.945, 0.903], [9.806, 6.329, 12.181], [12.126, 10.303, 5.813], [6.172, 1.118, 1.532], [0.068, 9.462, 10.244], [4.976, 4.739, 2.808], [0.042, 3.203, 10.242], [3.021, 3.885, 1.708], [8.39, 0.07, 4.867], [2.285, 0.476, 4.344], [4.836, 5.77, 11.844], [2.746, 10.599, 4.267], [9.169, 10.369, 3.817], [1.344, 5.023, 10.783], [5.022, 10.55, 3.9], [3.446, 9.407, 7.595], [10.49, 9.317, 7.204], [9.145, 7.194, 10.117], [0.265, 11.682, 9.597], [7.32, 2.863, 0.548], [5.415, 3.504, 4.791], [6.492, 1.522, 3.765], [0.825, 11.234, 0.827], [11.563, 9.976, 12.274], [6.056, 12.217, 5.194], [9.455, 7.484, 6.151], [3.127, 9.338, 0.715], [10.691, 4.304, 0.772], [7.669, 3.81, 5.67], [3.592, 1.949, 5.6], [11.473, 0.02, 3.238], [11.388, 7.793, 0.584], [1.813, 3.192, 6.594], [5.321, 6.848, 9.829], [11.994, 6.134, 8.099], [6.724, 8.635, 0.194], [10.894, 4.181, 8.859], [9.321, 0.906, 2.841], [6.545, 11.009, 0.658], [1.627, 5.739, 1.797], [9.004, 4.473, 3.887], [3.408, 11.692, 8.123], [11.947, 5.297, 2.507], [3.915, 0.8, 1.23], [7.048, 8.335, 10.3], [9.03, 10.785, 8.225], [3.624, 2.596, 9.984], [4.692, 4.696, 6.746], [8.101, 5.702, 7.096], [11.117, 7.522, 2.864], [3.818, 0.759, 11.361], [6.339, 12.003, 8.843], [8.554, 11.412, 1.777], [9.534, 10.988, 12.173], [5.515, 8.585, 6.845], [2.015, 8.592, 11.235], [1.871, 11.887, 11.284], [8.365, 0.593, 8.424], [11.551, 2.356, 12.201], [2.485, 5.387, 6.692], [0.214, 0.246, 5.421], [11.279, 4.385, 4.516], [8.915, 6.718, 3.052], [1.787, 9.298, 6.007], [3.7, 10.813, 10.333], [10.735, 2.416, 7.342], [4.983, 0.741, 7.15], [7.912, 6.738, 0.988], [2.153, 1.763, 2.349], [4.55, 7.042, 3.149], [4.696, 7.655, 0.853], [8.665, 1.799, 6.476], [5.945, 6.417, 7.609], [11.072, 8.05, 9.057], [11.587, 6.366, 5.773], [5.186, 2.883, 8.265], [1.279, 0.175, 7.759]]}}, "structure_relaxed_by_dft": {"cubic_cell_side_angstrom": 12.435, "positions_angstrom": {"H": [[11.112, 1.232, 8.147], [9.474, 10.655, 9.674], [10.297, 1.603, 11.784], [11.441, 12.37, 10.007], [6.585, 3.079, 8.791], [8.614, 10.012, 11.484], [9.486, 12.262, 11.378], [9.002, 1.269, 9.616], [7.802, 4.338, 9.976], [7.806, 2.568, 11.552]], "Si": [[5.695, 11.754, 11.047], [6.93, 9.784, 8.398], [12.224, 2.573, 5.648], [1.81, 6.12, 8.797], [1.368, 7.068, 5.37], [9.078, 3.109, 2.0], [5.807, 8.478, 4.539], [3.256, 7.924, 9.43], [11.44, 9.882, 3.634], [8.817, 5.11, 9.205], [3.246, 4.126, 11.762], [8.112, 8.363, 4.471], [0.127, 0.941, 1.438], [1.659, 2.287, 8.764], [2.192, 7.417, 3.242], [4.49, 11.013, 1.63], [0.931, 6.756, 12.269], [1.695, 9.653, 2.47], [6.413, 4.927, 0.902], [9.803, 6.267, 12.19], [12.112, 10.323, 5.87], [6.11, 1.172, 1.536], [0.098, 9.438, 10.187], [4.967, 4.733, 2.802], [0.054, 3.177, 10.244], [3.005, 3.865, 1.712], [8.419, 0.036, 4.893], [2.257, 0.499, 4.351], [4.849, 5.771, 11.854], [2.757, 10.643, 4.294], [9.133, 10.345, 3.831], [1.336, 5.005, 10.802], [5.022, 10.577, 3.912], [3.467, 9.409, 7.591], [10.494, 9.331, 7.234], [9.134, 7.18, 10.14], [0.257, 11.674, 9.575], [7.326, 2.852, 0.504], [5.404, 3.548, 4.811], [6.613, 1.58, 3.74], [0.765, 11.165, 0.829], [11.546, 9.919, 12.207], [6.083, 12.258, 5.154], [9.48, 7.493, 6.166], [3.19, 9.315, 0.686], [10.716, 4.27, 0.778], [7.646, 3.833, 5.659], [3.584, 1.98, 5.575], [11.429, 12.424, 3.257], [11.371, 7.764, 0.558], [1.805, 3.227, 6.604], [5.335, 6.843, 9.841], [11.981, 6.121, 8.128], [6.764, 8.653, 0.207], [10.888, 4.169, 8.884], [9.288, 0.93, 2.858], [6.573, 11.047, 0.694], [1.622, 5.73, 1.8], [8.98, 4.491, 3.875], [3.398, 11.72, 8.042], [11.942, 5.296, 2.528], [3.877, 0.767, 1.22], [7.06, 8.341, 10.317], [9.042, 10.797, 8.248], [3.649, 2.615, 9.994], [4.68, 4.719, 6.747], [8.136, 5.709, 7.084], [11.109, 7.545, 2.824], [3.791, 0.737, 11.339], [6.355, 12.01, 8.861], [8.625, 11.418, 1.758], [9.546, 10.981, 12.129], [5.533, 8.573, 6.862], [2.015, 8.573, 11.262], [1.865, 11.783, 11.272], [8.376, 0.617, 8.424], [11.551, 2.306, 12.188], [2.48, 5.424, 6.709], [0.18, 0.244, 5.42], [11.254, 4.376, 4.531], [8.905, 6.756, 3.072], [1.775, 9.309, 6.016], [3.704, 10.862, 10.226], [10.718, 2.435, 7.345], [5.006, 0.744, 7.119], [7.92, 6.747, 1.005], [2.122, 1.736, 2.335], [4.535, 7.046, 3.145], [4.737, 7.647, 0.859], [8.646, 1.81, 6.464], [5.969, 6.397, 7.631], [11.052, 8.034, 9.072], [11.58, 6.339, 5.811], [5.2, 2.89, 8.257], [1.271, 0.184, 7.742]]}}, "run_times": ["melt and quenches on learned NEPs in LAMMPS, and an anneal on PET-MAD-S 1.6, 6 runs (105 to 111 atoms): 2,386 to 4,616 s each on 4 vCPUs (AMD EPYC, Intel Xeon).", "r²SCAN+rVV10 relaxation in VASP, 6 runs (105 to 111 atoms): 187 to 644 s each on 16 vCPUs (AMD EPYC, Intel Xeon).", "r²SCAN response to a field in VASP, with no result: 55 s on 16 vCPUs (AMD EPYC).", "r²SCAN+rVV10 elastic constants in VASP, 6 runs (105 to 111 atoms): 444 to 885 s each on 16 vCPUs (AMD EPYC, Intel Xeon).", "HSE06 levels in VASP, 4 runs (105 to 111 atoms): 54 to 102 s each on 16 vCPUs (AMD EPYC, Intel Xeon).", "r²SCAN optical spectrum in VASP, 4 runs (105 to 111 atoms): 185 to 271 s each on 16 vCPUs (AMD EPYC, Intel Xeon).", "r²SCAN response to a field in VASP, 3 runs (105 to 111 atoms): 607 to 800 s each on 16 vCPUs (Intel Xeon).", "r²SCAN+rVV10 force constants in VASP, 3 runs (105 to 111 atoms): 320 to 567 s each on 16 vCPUs (AMD EPYC, Intel Xeon)."]}